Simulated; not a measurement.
{"formula": "HfNi4Al3", "space_group": "P4/mmm", "property": "orbital make-up of the electronic states", "method": {"name": "r²SCAN, with Löwdin's projections of the states", "program": "our DFT code", "known_error": "In our tests on 61 crystals, our DFT code and VASP agreed within 0.05 eV on a centre and 1 point on a share nine times in ten, but another choice of orbitals often changes a share by 10 to 60% of itself, and typically moves a centre by 0.1 eV, or by 0.3 for an early metal's d and 0.7 for a metal's p."}, "notes": ["Our DFT code projects the states on free atoms' orbitals, made orthogonal by Löwdin's method, and our own script averages over energy, so counts and shares are approximate.", "A shell's centre is the mean energy of the middle 80% of its filled states, over all its element's atoms, and its marks are the means around their 10% and 90% points. Its count includes its share of the bonds, so a formally empty shell has one too.", "Energies are from the Fermi level, and states are counted down to −12 eV, or −17 for Hf 5d and Al 3p. A shell may have gaps between its marks, so its centre is a mean and needn't be a level. Weight in a distant band can pull a mark far out, and the centre too.", "Densities of states are of both spins, and are converged to about 5%, except beside narrow peaks and in dips. Those at the Fermi level are averaged over about 0.1 eV, so beside a steep edge they take in its tail.", "The rest of the states lies in shells that aren't named, such as most elements' outer s, or in no orbital, as between the atoms. Most metals' empty p shells aren't projected on, so their neighbours' counts and shares take in part of that weight.", "These states are calculated without spin–orbit coupling, which would split Hf 5d."], "values": {"filled_shells": {"Hf 5d": {"electrons_per_atom": 3.2, "centre_eV": -3.3, "lower_mark_eV": -6.1, "upper_mark_eV": -0.8}, "Ni 3d": {"electrons_per_atom": 8.9, "centre_eV": -2.41, "lower_mark_eV": -3.8, "upper_mark_eV": -1.1}, "Al 3p": {"electrons_per_atom": 2.5, "centre_eV": -4.11, "lower_mark_eV": -7.8, "upper_mark_eV": -1.1}}, "states_at_the_fermi_level_per_eV_per_atom": 0.47, "mean_states_per_eV_per_atom_in_ranges_from_the_fermi_level": {"−1.5 to 0 eV": 0.54, "−0.3 to 0 eV": 0.51, "0 to 0.3 eV": 0.47, "0 to 1.5 eV": 0.38}, "shares_at_the_fermi_level_percent": {"Ni 3d": 50, "Al 3p": 20, "Hf 5d": 17, "the rest": 12}, "states_at_the_fermi_level_per_eV_per_atom_of_its_element": {"Hf 5d": 0.64, "Ni 3d": 0.48, "Al 3p": 0.25}}, "structure": {"cell": {"a": 4.16, "c": 5.945}, "sites": [["Hf", "1a", 0, 0, 0], ["Ni", "4i", 0, 0.5, 0.2641], ["Al", "1b", 0, 0, 0.5], ["Al", "1c", 0.5, 0.5, 0], ["Al", "1d", 0.5, 0.5, 0.5]], "relaxed_in": "r²SCAN", "starting_structure": "a calculated one from the Alexandria database"}, "ground_state": {"method": "r²SCAN", "program": "our DFT code", "energy_above_hull_meV_per_atom": 61, "magnetic_order": "none"}, "notes_on_the_results": {"notes": ["Within 1.5 eV of the Fermi level the density of states, per eV and atom and averaged over about 0.1 eV, is highest (0.93) at −0.65 eV. It stays above half of that from −0.93 to +0.33 eV. Within 1.5 eV of the Fermi level it is lowest (0.22) at +1.40 eV."]}, "run_times": {"this_property": ["Our DFT code, r²SCAN single point with density of states (8 atoms, 486 k-points, 2,816-point k-mesh for the density of states): 68 s on 4 vCPUs (Intel Xeon)."]}}